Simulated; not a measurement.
{"formula": "Ag2PdF8", "space_group": "C2/m", "property": "magnetic ground state among collinear orders", "method": {"name": "r²SCAN", "program": "dft", "known_error": "On insulators without a U in our tests, it told rightly whether a magnet has a net moment or is an antiferromagnet in 124 of 135, missed measured ordered moments by 0.4 μB on average, and gave an order to 9 of 22 that really have none. Its competing phases and elements may have used any of our builds. Put on one zero, their energies agreed within 0.13 meV per atom in nine of ten, but about one magnetic run in fifty ended in another state."}, "notes": ["The moments are spins alone, and a site's is that within a sphere whose radius is about 0.4 of its atom's shortest bond.", "A label such as F1 counts that element's sites, in the structure's order."], "caution": "Some of these results are doubtful; see the notes after them.", "values": {"magnetic_order": "antiferromagnetic", "kind_of_order_is_decided_in_this_method": true, "net_moment_μB_per_formula_unit": 0.0, "site_moments_μB": {"Ag": [0.5, -0.5], "F1": [0.07, -0.07], "F2": [0.13, -0.13], "F3": [0.03, -0.03]}, "list_of_orders": [{"order": "the ground state's order (spins opposed in all of the Ag–Ag pairs at 3.32 Å, all at 3.53 Å, half at 4.49 Å and none at 4.70 Å)", "energy_meV_per_magnetic_atom": -18.3}, {"order": "spins opposed in all of the Ag–Ag pairs at 3.32 Å, all at 3.53 Å, all at 4.49 Å and none at 4.70 Å", "energy_meV_per_magnetic_atom": -17.5}, {"order": "spins opposed in all of the Ag–Ag pairs at 3.32 Å, all at 3.53 Å, none at 4.49 Å and none at 4.70 Å", "energy_meV_per_magnetic_atom": -15.9}, {"order": "spins opposed in none of the Ag–Ag pairs at 3.32 Å, all at 3.53 Å, none at 4.49 Å and all at 4.70 Å", "energy_meV_per_magnetic_atom": -12.3}, {"order": "parallel spins", "energy_meV_per_magnetic_atom": 0}]}, "structure": {"cell": {"a": 9.01, "b": 7.105, "c": 4.659, "beta": 96.83}, "sites": [["Ag", "4i", 0.3582, 0, 0.7309], ["Pd", "2a", 0, 0, 0], ["F", "4i", 0.1259, 0, 0.6941], ["F", "4i", 0.4159, 0, 0.2476], ["F", "8j", 0.1302, 0.1877, 0.1932]], "relaxed_in": "r²SCAN", "starting_structure": "a calculated one from the Alexandria database"}, "ground_state": {"method": "r²SCAN", "program": "dft", "energy_above_hull_meV_per_atom": 37}, "notes_on_the_results": {"notes": ["By their coarse meshes of k-points, the list's energies can be several meV off.", "Spins are opposed in all of the Ag–Ag pairs at 3.36 Å and in all at 3.53 Å. The spins form alternating (1 1 −2) layers, 2.2 Å apart. The pairs that F bridges at over 140° are Ag–F–Ag at 4.66 Å (155°), all parallel.", "This is the lowest state found from 13 collinear starts. The list's distances and energies, per Ag, are from rougher runs with fewer k-points, on the structure relaxed from parallel spins. With the two compared states relaxed and with the full k-points, this state lies 21 meV per Ag below parallel spins. The list leaves out further states, from −11.8 up.", "Without a U, the gap in r²SCAN of a compound with moments on an open d shell can be several times too narrow."]}}